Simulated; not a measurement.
{"formula": "Ba2YGaTe5", "space_group": "Cmc2_1", "property": "the band gap in the modified Becke–Johnson potential, a semilocal stand-in for a hybrid", "method": {"name": "the mBJ potential, starting from the crystal as relaxed in r²SCAN+rVV10", "program": "VASP 6.6.1", "run_in": "mBJ", "in_general": "Tran and Blaha's potential (2009) is made for gaps. It is self-consistent on the ground state's structure and magnetic order, without spin–orbit coupling. In our tests against measured gaps, it erred by 0.2 eV without bias for 29 common s–p semiconductors, where r²SCAN was 0.55 too low. mBJ averaged 0.7 too low for wide-gap insulators, 0.4 for empty d shells and 1.3 for copper(I). Open d shells can be far off. VASP gives the potential and its levels, and our own scripts find the band edges.", "caveats": ["The authors of mBJ fitted its two parameters to the measured band gaps of 23 solids, and this crystal may have been among them."]}, "values": {"band_gap_in_mBJ_in_eV": 1.01, "excess_of_the_least_direct_gap_over_the_band_gap_in_mBJ_in_eV": 0}, "structure": {"cell": {"a": 4.467, "b": 20.16, "c": 14.149}, "sites": [["Ba", "4a", 0, 0.1215, 0], ["Ba", "4a", 0, 0.1268, 0.3612], ["Y", "4a", 0, 0.204, 0.6625], ["Ga", "4a", 0, 0.4405, 0.2609], ["Te", "4a", 0, 0.0439, 0.653], ["Te", "4a", 0, 0.2969, 0.0175], ["Te", "4a", 0, 0.3126, 0.3168], ["Te", "4a", 0, 0.3518, 0.6795], ["Te", "4a", 0, 0.4984, 0.9207]], "relaxed_in": "r²SCAN+rVV10", "starting_structure": "a measured one from the Crystallography Open Database"}, "notes_on_the_results": {"notes": ["Band gap in mBJ, by VASP, on the structure that r²SCAN+rVV10 gave: 1.01 eV, direct, at Γ.", "The potential's strength c, which follows from the cell's mean of |∇ρ|/ρ, is 1.20. Becke and Johnson's own potential has c = 1.", "Band gap in r²SCAN+rVV10 itself, by our DFT code in the ground state: 0.70 eV, direct, at Γ."]}, "run_times": {"this_calculation": ["VASP, mBJ ground state and band-edge search (18 atoms, 40 k-points): 6.4 min on 16 vCPUs (AMD EPYC)."]}}